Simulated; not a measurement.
{"material": "amorphous La₀.₈Sc₀.₂O₁.₅ on 4H-SiC", "family": "amorphous insulators on GaN and silicon carbide", "design": {"channel": "4H-SiC", "host": "La", "guest": "Sc", "share": 0.2, "nitrogen": 0}, "what": "one periodic stack of amorphous La₀.₈Sc₀.₂O₁.₅ and 4H-SiC(0001), with two interfaces", "formula": "La27Sc7C120H24O63Si120", "method": "Quenched from the melt with the learned potential PET-MAD, and partly relaxed in r²SCAN with the channel's inner planes held. The barriers use this stack's line-up, HSE06 edges for the channel, and dielectric-dependent PBE0 edges for the vibrating glass. The channel is two mirrored halves, whose backs are capped with hydrogen and face each other across a gap.", "check_against_measurements": {"summary": "Barriers for holes were compared with 18 photoemission values from three groups, mostly of simple oxides on GaN. A change of insulator within one group's values was 0.63 eV off, against 1.03 eV for predicting no change, but among the metal oxides alone it was hardly better than predicting no change. Barriers for electrons failed the same check (1.6 eV off, no better than no change), and oxynitrides, the interface's own dipole and the other properties are unchecked.", "properties": {"barrier for holes": {"bar": "missed, with an error in a change of 0.63 eV, where 0.5 was allowed and predicting no change gives 1.03", "least_change_taken_as_resolved": "0.65 eV"}}, "failed": {"barrier for electrons": "an error in a change of 1.63 eV, against a bar of 0.50 and 1.60 for predicting no change"}}, "caveats": ["The hybrid's gaps of these glasses can miss those of real films by about 2 eV either way. Silica's is 9.9 eV against a measured 8.9 (Afanas'ev and Stesmans, 2000), and MgO's barriers on GaN are 2.3 eV for holes and 0.1 for electrons, against a measured 1.2 and 2.8 (Supardan and colleagues, 2019)."], "caution": "Some of these results are doubtful; see the notes after them.", "quench_ps": 13.8, "barriers_ev": {"electrons": 0.275, "holes": 1.913}, "r2scan_gap_at_one_k_point_ev": 1.294, "largest_force_left_ev_angstrom": 0.116, "structure_from_learned_potential": {"lattice_angstrom": [[9.228, 5.328, 0.0], [-9.228, 5.328, 0.0], [0.0, 0.0, 45.871]], "sites_fractional": [["Si", 0.0008, 0.5051, 0.598], ["Si", 0.1666, 0.8336, 0.5975], ["Si", 0.999, 0.0003, 0.5976], ["Si", 0.1656, 0.3339, 0.6002], ["Si", 0.3287, 0.6677, 0.5972], ["Si", 0.3391, 0.1663, 0.5976], ["Si", 0.4983, 0.5004, 0.599], ["Si", 0.6624, 0.8327, 0.5982], ["Si", 0.4972, 0.9971, 0.5902], ["Si", 0.6673, 0.3349, 0.5972], ["Si", 0.8319, 0.6684, 0.5984], ["Si", 0.8297, 0.1638, 0.5986], ["C", 0.1648, 0.6677, 0.5828], ["C", 0.3308, 0.9988, 0.5822], ["C", 0.1693, 0.1683, 0.585], ["C", 0.3312, 0.4998, 0.5848], ["C", 0.498, 0.8302, 0.5823], ["C", 0.5012, 0.3354, 0.5838], ["C", 0.665, 0.6671, 0.5846], ["C", 0.8307, 0.9994, 0.5841], ["C", 0.6666, 0.1676, 0.583], ["C", 0.8328, 0.5019, 0.584], ["C", 0.9988, 0.8334, 0.5839], ["C", 0.9978, 0.3331, 0.5855], ["Si", 0.1659, 0.6665, 0.5424], ["Si", 0.3323, 0.9997, 0.5415], ["Si", 0.1673, 0.1675, 0.5433], ["Si", 0.3326, 0.4993, 0.5433], ["Si", 0.4997, 0.8323, 0.5416], ["Si", 0.5001, 0.3343, 0.5428], ["Si", 0.6665, 0.6667, 0.5431], ["Si", 0.833, 0.9999, 0.5429], ["Si", 0.6672, 0.1672, 0.5419], ["Si", 0.8333, 0.5008, 0.5428], ["Si", 0.9994, 0.833, 0.5428], ["Si", 0.9999, 0.3332, 0.5435], ["C", 0.1667, 0.5, 0.5289], ["C", 0.3333, 0.8333, 0.5289], ["C", 0.1667, 1.0, 0.5289], ["C", 0.3333, 0.3333, 0.5289], ["C", 0.5, 0.6667, 0.5289], ["C", 0.5, 0.1667, 0.5289], ["C", 0.6667, 0.5, 0.5289], ["C", 0.8333, 0.8333, 0.5289], ["C", 0.6667, 1.0, 0.5289], ["C", 0.8333, 0.3333, 0.5289], ["C", 0.0, 0.6667, 0.5289], ["C", 0.0, 0.1667, 0.5289], ["Si", 0.1667, 0.5, 0.4876], ["Si", 0.3333, 0.8333, 0.4876], ["Si", 0.1667, 1.0, 0.4876], ["Si", 0.3333, 0.3333, 0.4876], ["Si", 0.5, 0.6667, 0.4876], ["Si", 0.5, 0.1667, 0.4876], ["Si", 0.6667, 0.5, 0.4876], ["Si", 0.8333, 0.8333, 0.4876], ["Si", 0.6667, 1.0, 0.4876], ["Si", 0.8333, 0.3333, 0.4876], ["Si", 0.0, 0.6667, 0.4876], ["Si", 0.0, 0.1667, 0.4876], ["C", 0.1667, 0.6667, 0.4739], ["C", 0.3333, 0.0, 0.4739], ["C", 0.1667, 0.1667, 0.4739], ["C", 0.3333, 0.5, 0.4739], ["C", 0.5, 0.8333, 0.4739], ["C", 0.5, 0.3333, 0.4739], ["C", 0.6667, 0.6667, 0.4739], ["C", 0.8333, 0.0, 0.4739], ["C", 0.6667, 0.1667, 0.4739], ["C", 0.8333, 0.5, 0.4739], ["C", 0.0, 0.8333, 0.4739], ["C", 0.0, 0.3333, 0.4739], ["Si", 0.1667, 0.6667, 0.4327], ["Si", 0.3333, 0.0, 0.4327], ["Si", 0.1667, 0.1667, 0.4327], ["Si", 0.3333, 0.5, 0.4327], ["Si", 0.5, 0.8333, 0.4327], ["Si", 0.5, 0.3333, 0.4327], ["Si", 0.6667, 0.6667, 0.4327], ["Si", 0.8333, 0.0, 0.4327], ["Si", 0.6667, 0.1667, 0.4327], ["Si", 0.8333, 0.5, 0.4327], ["Si", 0.0, 0.8333, 0.4327], ["Si", 0.0, 0.3333, 0.4327], ["C", 1.0, 0.5, 0.4191], ["C", 0.1667, 0.8333, 0.4191], ["C", 0.0, 0.0, 0.4191], ["C", 0.1667, 0.3333, 0.4191], ["C", 0.3333, 0.6667, 0.4191], ["C", 0.3333, 0.1667, 0.4191], ["C", 0.5, 0.5, 0.4191], ["C", 0.6667, 0.8333, 0.4191], ["C", 0.5, 1.0, 0.4191], ["C", 0.6667, 0.3333, 0.4191], ["C", 0.8333, 0.6667, 0.4191], ["C", 0.8333, 0.1667, 0.4191], ["Si", 1.0, 0.5, 0.3779], ["Si", 0.1667, 0.8333, 0.3779], ["Si", 0.0, 0.0, 0.3779], ["Si", 0.1667, 0.3333, 0.3779], ["Si", 0.3333, 0.6667, 0.3779], ["Si", 0.3333, 0.1667, 0.3779], ["Si", 0.5, 0.5, 0.3779], ["Si", 0.6667, 0.8333, 0.3779], ["Si", 0.5, 1.0, 0.3779], ["Si", 0.6667, 0.3333, 0.3779], ["Si", 0.8333, 0.6667, 0.3779], ["Si", 0.8333, 0.1667, 0.3779], ["C", 0.1667, 0.6667, 0.3641], ["C", 0.3333, 0.0, 0.3641], ["C", 0.1667, 0.1667, 0.3641], ["C", 0.3333, 0.5, 0.3641], ["C", 0.5, 0.8333, 0.3641], ["C", 0.5, 0.3333, 0.3641], ["C", 0.6667, 0.6667, 0.3641], ["C", 0.8333, 0.0, 0.3641], ["C", 0.6667, 0.1667, 0.3641], ["C", 0.8333, 0.5, 0.3641], ["C", 0.0, 0.8333, 0.3641], ["C", 0.0, 0.3333, 0.3641], ["H", 0.1667, 0.6667, 0.3408], ["H", 0.3333, 0.0, 0.3408], ["H", 0.1667, 0.1667, 0.3408], ["H", 0.3333, 0.5, 0.3408], ["H", 0.5, 0.8333, 0.3408], ["H", 0.5, 0.3333, 0.3408], ["H", 0.6667, 0.6667, 0.3408], ["H", 0.8333, 0.0, 0.3408], ["H", 0.6667, 0.1667, 0.3408], ["H", 0.8333, 0.5, 0.3408], ["H", 0.0, 0.8333, 0.3408], ["H", 0.0, 0.3333, 0.3408], ["Si", 0.0026, 0.5064, 0.0006], ["Si", 0.1707, 0.8399, 0.9988], ["Si", 0.0056, 0.006, 0.9988], ["Si", 0.1629, 0.3382, 0.0009], ["Si", 0.3327, 0.6675, 0.0014], ["Si", 0.3362, 0.1708, 0.9996], ["Si", 0.498, 0.5014, 0.9991], ["Si", 0.661, 0.8302, 0.9996], ["Si", 0.5016, 0.9988, 0.0004], ["Si", 0.669, 0.3346, 0.9996], ["Si", 0.8361, 0.6729, 0.9991], ["Si", 0.8308, 0.1643, 0.9992], ["C", 0.1681, 0.6717, 0.0139], ["C", 0.3356, 0.004, 0.0133], ["C", 0.1691, 0.1716, 0.0132], ["C", 0.3332, 0.5011, 0.014], ["C", 0.4992, 0.8329, 0.0145], ["C", 0.5022, 0.3366, 0.0128], ["C", 0.6659, 0.6665, 0.0131], ["C", 0.8331, 0.9984, 0.0124], ["C", 0.6673, 0.1676, 0.0135], ["C", 0.834, 0.5038, 0.013], ["C", 0.0032, 0.8381, 0.0127], ["C", 0.9954, 0.3345, 0.0137], ["Si", 0.1668, 0.6679, 0.055], ["Si", 0.3335, 0.0006, 0.0547], ["Si", 0.1671, 0.1673, 0.0547], ["Si", 0.3337, 0.5001, 0.0551], ["Si", 0.5, 0.8333, 0.0553], ["Si", 0.5004, 0.334, 0.0546], ["Si", 0.6665, 0.6665, 0.0546], ["Si", 0.8333, 0.9995, 0.0543], ["Si", 0.667, 0.167, 0.0548], ["Si", 0.8332, 0.5007, 0.0546], ["Si", 0.0006, 0.8342, 0.0544], ["Si", 0.9987, 0.3333, 0.0549], ["C", 0.1667, 0.5, 0.0685], ["C", 0.3333, 0.8333, 0.0685], ["C", 0.1667, 1.0, 0.0685], ["C", 0.3333, 0.3333, 0.0685], ["C", 0.5, 0.6667, 0.0685], ["C", 0.5, 0.1667, 0.0685], ["C", 0.6667, 0.5, 0.0685], ["C", 0.8333, 0.8333, 0.0685], ["C", 0.6667, 1.0, 0.0685], ["C", 0.8333, 0.3333, 0.0685], ["C", 0.0, 0.6667, 0.0685], ["C", 0.0, 0.1667, 0.0685], ["Si", 0.1667, 0.5, 0.1098], ["Si", 0.3333, 0.8333, 0.1098], ["Si", 0.1667, 1.0, 0.1098], ["Si", 0.3333, 0.3333, 0.1098], ["Si", 0.5, 0.6667, 0.1098], ["Si", 0.5, 0.1667, 0.1098], ["Si", 0.6667, 0.5, 0.1098], ["Si", 0.8333, 0.8333, 0.1098], ["Si", 0.6667, 1.0, 0.1098], ["Si", 0.8333, 0.3333, 0.1098], ["Si", 0.0, 0.6667, 0.1098], ["Si", 0.0, 0.1667, 0.1098], ["C", 0.1667, 0.6667, 0.1235], ["C", 0.3333, 0.0, 0.1235], ["C", 0.1667, 0.1667, 0.1235], ["C", 0.3333, 0.5, 0.1235], ["C", 0.5, 0.8333, 0.1235], ["C", 0.5, 0.3333, 0.1235], ["C", 0.6667, 0.6667, 0.1235], ["C", 0.8333, 0.0, 0.1235], ["C", 0.6667, 0.1667, 0.1235], ["C", 0.8333, 0.5, 0.1235], ["C", 0.0, 0.8333, 0.1235], ["C", 0.0, 0.3333, 0.1235], ["Si", 0.1667, 0.6667, 0.1647], ["Si", 0.3333, 0.0, 0.1647], ["Si", 0.1667, 0.1667, 0.1647], ["Si", 0.3333, 0.5, 0.1647], ["Si", 0.5, 0.8333, 0.1647], ["Si", 0.5, 0.3333, 0.1647], ["Si", 0.6667, 0.6667, 0.1647], ["Si", 0.8333, 0.0, 0.1647], ["Si", 0.6667, 0.1667, 0.1647], ["Si", 0.8333, 0.5, 0.1647], ["Si", 0.0, 0.8333, 0.1647], ["Si", 0.0, 0.3333, 0.1647], ["C", 1.0, 0.5, 0.1783], ["C", 0.1667, 0.8333, 0.1783], ["C", 0.0, 0.0, 0.1783], ["C", 0.1667, 0.3333, 0.1783], ["C", 0.3333, 0.6667, 0.1783], ["C", 0.3333, 0.1667, 0.1783], ["C", 0.5, 0.5, 0.1783], ["C", 0.6667, 0.8333, 0.1783], ["C", 0.5, 1.0, 0.1783], ["C", 0.6667, 0.3333, 0.1783], ["C", 0.8333, 0.6667, 0.1783], ["C", 0.8333, 0.1667, 0.1783], ["Si", 1.0, 0.5, 0.2196], ["Si", 0.1667, 0.8333, 0.2196], ["Si", 0.0, 0.0, 0.2196], ["Si", 0.1667, 0.3333, 0.2196], ["Si", 0.3333, 0.6667, 0.2196], ["Si", 0.3333, 0.1667, 0.2196], ["Si", 0.5, 0.5, 0.2196], ["Si", 0.6667, 0.8333, 0.2196], ["Si", 0.5, 1.0, 0.2196], ["Si", 0.6667, 0.3333, 0.2196], ["Si", 0.8333, 0.6667, 0.2196], ["Si", 0.8333, 0.1667, 0.2196], ["C", 0.1667, 0.6667, 0.2333], ["C", 0.3333, 0.0, 0.2333], ["C", 0.1667, 0.1667, 0.2333], ["C", 0.3333, 0.5, 0.2333], ["C", 0.5, 0.8333, 0.2333], ["C", 0.5, 0.3333, 0.2333], ["C", 0.6667, 0.6667, 0.2333], ["C", 0.8333, 0.0, 0.2333], ["C", 0.6667, 0.1667, 0.2333], ["C", 0.8333, 0.5, 0.2333], ["C", 0.0, 0.8333, 0.2333], ["C", 0.0, 0.3333, 0.2333], ["H", 0.1667, 0.6667, 0.2566], ["H", 0.3333, 0.0, 0.2566], ["H", 0.1667, 0.1667, 0.2566], ["H", 0.3333, 0.5, 0.2566], ["H", 0.5, 0.8333, 0.2566], ["H", 0.5, 0.3333, 0.2566], ["H", 0.6667, 0.6667, 0.2566], ["H", 0.8333, 0.0, 0.2566], ["H", 0.6667, 0.1667, 0.2566], ["H", 0.8333, 0.5, 0.2566], ["H", 0.0, 0.8333, 0.2566], ["H", 0.0, 0.3333, 0.2566], ["La", 0.4361, 0.6431, 0.6692], ["O", 0.3186, 0.0056, 0.8906], ["O", 0.0613, 0.8857, 0.7902], ["O", 0.6924, 0.2344, 0.6916], ["Sc", 0.1864, 0.693, 0.9411], ["La", 0.5307, 0.0248, 0.7308], ["O", 0.2838, 0.9283, 0.7432], ["O", 0.1133, 0.1181, 0.7465], ["La", 0.7529, 0.4011, 0.857], ["La", 0.5637, 0.0686, 0.654], ["O", 0.4917, 0.5025, 0.9625], ["La", 0.271, 0.8444, 0.79], ["La", 0.9489, 0.3451, 0.6696], ["O", 0.5801, 0.4143, 0.8278], ["O", 0.645, 0.834, 0.6333], ["O", 0.5062, 0.9908, 0.9652], ["O", 0.0495, 0.604, 0.9054], ["O", 0.8347, 0.919, 0.7274], ["La", 0.6942, 0.9872, 0.7983], ["O", 0.9591, 0.1287, 0.8059], ["La", 0.3713, 0.3144, 0.7414], ["Sc", 0.9415, 0.1396, 0.7315], ["O", 0.6729, 0.3343, 0.9634], ["O", 0.3341, 0.4813, 0.9093], ["La", 0.8341, 0.9533, 0.9329], ["La", 0.4517, 0.9189, 0.8631], ["O", 0.9363, 0.933, 0.8831], ["Sc", 0.4634, 0.6661, 0.9337], ["O", 0.6692, 0.3226, 0.6324], ["O", 0.3334, 0.2146, 0.7934], ["O", 0.5018, 0.8446, 0.7656], ["O", 0.9949, 0.0023, 0.6327], ["La", 0.6798, 0.5229, 0.9328], ["O", 0.1505, 0.3482, 0.9657], ["O", 0.1114, 0.6038, 0.7732], ["La", 0.8172, 0.6394, 0.7979], ["O", 0.7005, 0.768, 0.8064], ["Sc", 0.0083, 0.7054, 0.6584], ["La", 0.0165, 0.3832, 0.8034], ["La", 0.1935, 0.1528, 0.665], ["O", 0.3703, 0.5627, 0.7202], ["O", 0.9433, 0.3638, 0.853], ["La", 0.2192, 0.5487, 0.8741], ["O", 0.0341, 0.8791, 0.6833], ["O", 0.1914, 0.3705, 0.8394], ["O", 0.8329, 0.6385, 0.7482], ["La", 0.8192, 0.9016, 0.6715], ["O", 0.4439, 0.6866, 0.8489], ["O", 0.712, 0.9903, 0.8534], ["O", 0.3595, 0.1549, 0.6324], ["O", 0.2195, 0.773, 0.8447], ["Sc", 0.2, 0.5228, 0.7442], ["Sc", 0.1186, 0.0958, 0.7897], ["O", 0.0205, 0.0215, 0.9629], ["O", 0.5091, 0.0583, 0.8135], ["La", 0.2186, 0.2602, 0.932], ["O", 0.6487, 0.6642, 0.6904], ["O", 0.8522, 0.6493, 0.8537], ["O", 0.3274, 0.6616, 0.9655], ["O", 0.1606, 0.3307, 0.636], ["O", 0.4093, 0.2968, 0.6926], ["La", 0.0769, 0.814, 0.8785], ["La", 0.6411, 0.4524, 0.6705], ["O", 0.501, 0.5011, 0.6345], ["O", 0.3431, 0.1779, 0.9634], ["O", 0.0148, 0.5229, 0.9646], ["La", 0.617, 0.709, 0.7409], ["O", 0.5401, 0.9005, 0.6877], ["O", 0.7755, 0.1442, 0.754], ["O", 0.6502, 0.7092, 0.9106], ["La", 0.4666, 0.1076, 0.9321], ["La", 0.8929, 0.3427, 0.9312], ["O", 0.3663, 0.762, 0.9097], ["O", 0.7879, 0.389, 0.797], ["O", 0.6773, 0.3169, 0.9044], ["O", 0.9067, 0.5428, 0.6888], ["O", 0.183, 0.8469, 0.9628], ["Sc", 0.5464, 0.2546, 0.7965], ["O", 0.0178, 0.3748, 0.7249], ["O", 0.2197, 0.4048, 0.7747], ["O", 0.8058, 0.1533, 0.6342], ["La", 0.0338, 0.8564, 0.733], ["O", 0.5595, 0.2494, 0.7521], ["O", 0.8252, 0.1542, 0.9632], ["La", 0.6941, 0.7592, 0.8603], ["O", 0.5428, 0.5061, 0.7697], ["O", 0.8333, 0.6695, 0.6345], ["La", 0.971, 0.1506, 0.8602], ["O", 0.6416, 0.816, 0.9638], ["O", 0.9928, 0.2116, 0.9094], ["La", 0.8119, 0.4031, 0.7381], ["O", 0.0059, 0.5237, 0.6333], ["O", 0.8376, 0.6812, 0.9632], ["O", 0.3306, 0.6841, 0.6318], ["O", 0.9779, 0.1493, 0.6883], ["La", 0.4103, 0.4812, 0.8128], ["O", 0.1733, 0.8389, 0.6325]]}, "structure_after_r2scan": {"lattice_angstrom": [[9.228, 5.328, 0.0], [-9.228, 5.328, 0.0], [0.0, 0.0, 45.871]], "sites_fractional": [["Si", 0.0006, 0.5016, 0.598], ["Si", 0.1642, 0.8299, 0.5978], ["Si", 0.9984, 0.9973, 0.5976], ["Si", 0.1665, 0.3328, 0.601], ["Si", 0.3289, 0.6681, 0.5978], ["Si", 0.3394, 0.1667, 0.5977], ["Si", 0.4992, 0.4985, 0.5988], ["Si", 0.6649, 0.8323, 0.5979], ["Si", 0.4968, 0.9967, 0.5861], ["Si", 0.6666, 0.3315, 0.5972], ["Si", 0.8315, 0.6653, 0.5985], ["Si", 0.8324, 0.1615, 0.5978], ["C", 0.1649, 0.6659, 0.5831], ["C", 0.3301, 0.9972, 0.5827], ["C", 0.1689, 0.1669, 0.5854], ["C", 0.3319, 0.4999, 0.5854], ["C", 0.4988, 0.8307, 0.5826], ["C", 0.5015, 0.3338, 0.5837], ["C", 0.6654, 0.6659, 0.5846], ["C", 0.8319, 0.9976, 0.5836], ["C", 0.6666, 0.1644, 0.5829], ["C", 0.8325, 0.4991, 0.5841], ["C", 0.9983, 0.8311, 0.5839], ["C", 0.999, 0.3316, 0.5854], ["Si", 0.1655, 0.6657, 0.5426], ["Si", 0.3311, 0.9992, 0.5413], ["Si", 0.1674, 0.1677, 0.5436], ["Si", 0.3322, 0.4991, 0.5437], ["Si", 0.4998, 0.8315, 0.5412], ["Si", 0.5002, 0.3344, 0.5428], ["Si", 0.667, 0.6666, 0.5432], ["Si", 0.8336, 0.9994, 0.5428], ["Si", 0.6678, 0.1673, 0.5413], ["Si", 0.8332, 0.5006, 0.543], ["Si", 0.9991, 0.8321, 0.543], ["Si", 0.0006, 0.333, 0.5435], ["C", 0.1667, 0.5, 0.5289], ["C", 0.3333, 0.8333, 0.5289], ["C", 0.1667, 1.0, 0.5289], ["C", 0.3333, 0.3333, 0.5289], ["C", 0.5, 0.6667, 0.5289], ["C", 0.5, 0.1667, 0.5289], ["C", 0.6667, 0.5, 0.5289], ["C", 0.8333, 0.8333, 0.5289], ["C", 0.6667, 1.0, 0.5289], ["C", 0.8333, 0.3333, 0.5289], ["C", 0.0, 0.6667, 0.5289], ["C", 0.0, 0.1667, 0.5289], ["Si", 0.1667, 0.5, 0.4876], ["Si", 0.3333, 0.8333, 0.4876], ["Si", 0.1667, 1.0, 0.4876], ["Si", 0.3333, 0.3333, 0.4876], ["Si", 0.5, 0.6667, 0.4876], ["Si", 0.5, 0.1667, 0.4876], ["Si", 0.6667, 0.5, 0.4876], ["Si", 0.8333, 0.8333, 0.4876], ["Si", 0.6667, 1.0, 0.4876], ["Si", 0.8333, 0.3333, 0.4876], ["Si", 0.0, 0.6667, 0.4876], ["Si", 0.0, 0.1667, 0.4876], ["C", 0.1667, 0.6667, 0.4739], ["C", 0.3333, 0.0, 0.4739], ["C", 0.1667, 0.1667, 0.4739], ["C", 0.3333, 0.5, 0.4739], ["C", 0.5, 0.8333, 0.4739], ["C", 0.5, 0.3333, 0.4739], ["C", 0.6667, 0.6667, 0.4739], ["C", 0.8333, 0.0, 0.4739], ["C", 0.6667, 0.1667, 0.4739], ["C", 0.8333, 0.5, 0.4739], ["C", 0.0, 0.8333, 0.4739], ["C", 0.0, 0.3333, 0.4739], ["Si", 0.1667, 0.6667, 0.4327], ["Si", 0.3333, 0.0, 0.4327], ["Si", 0.1667, 0.1667, 0.4327], ["Si", 0.3333, 0.5, 0.4327], ["Si", 0.5, 0.8333, 0.4327], ["Si", 0.5, 0.3333, 0.4327], ["Si", 0.6667, 0.6667, 0.4327], ["Si", 0.8333, 0.0, 0.4327], ["Si", 0.6667, 0.1667, 0.4327], ["Si", 0.8333, 0.5, 0.4327], ["Si", 0.0, 0.8333, 0.4327], ["Si", 0.0, 0.3333, 0.4327], ["C", 1.0, 0.5, 0.4191], ["C", 0.1667, 0.8333, 0.4191], ["C", 0.0, 0.0, 0.4191], ["C", 0.1667, 0.3333, 0.4191], ["C", 0.3333, 0.6667, 0.4191], ["C", 0.3333, 0.1667, 0.4191], ["C", 0.5, 0.5, 0.4191], ["C", 0.6667, 0.8333, 0.4191], ["C", 0.5, 1.0, 0.4191], ["C", 0.6667, 0.3333, 0.4191], ["C", 0.8333, 0.6667, 0.4191], ["C", 0.8333, 0.1667, 0.4191], ["Si", 1.0, 0.5, 0.3779], ["Si", 0.1667, 0.8333, 0.3779], ["Si", 0.0, 0.0, 0.3779], ["Si", 0.1667, 0.3333, 0.3779], ["Si", 0.3333, 0.6667, 0.3779], ["Si", 0.3333, 0.1667, 0.3779], ["Si", 0.5, 0.5, 0.3779], ["Si", 0.6667, 0.8333, 0.3779], ["Si", 0.5, 1.0, 0.3779], ["Si", 0.6667, 0.3333, 0.3779], ["Si", 0.8333, 0.6667, 0.3779], ["Si", 0.8333, 0.1667, 0.3779], ["C", 0.1667, 0.6667, 0.3641], ["C", 0.3333, 0.0, 0.3641], ["C", 0.1667, 0.1667, 0.3641], ["C", 0.3333, 0.5, 0.3641], ["C", 0.5, 0.8333, 0.3641], ["C", 0.5, 0.3333, 0.3641], ["C", 0.6667, 0.6667, 0.3641], ["C", 0.8333, 0.0, 0.3641], ["C", 0.6667, 0.1667, 0.3641], ["C", 0.8333, 0.5, 0.3641], ["C", 0.0, 0.8333, 0.3641], ["C", 0.0, 0.3333, 0.3641], ["H", 0.1667, 0.6667, 0.3408], ["H", 0.3333, 0.0, 0.3408], ["H", 0.1667, 0.1667, 0.3408], ["H", 0.3333, 0.5, 0.3408], ["H", 0.5, 0.8333, 0.3408], ["H", 0.5, 0.3333, 0.3408], ["H", 0.6667, 0.6667, 0.3408], ["H", 0.8333, 0.0, 0.3408], ["H", 0.6667, 0.1667, 0.3408], ["H", 0.8333, 0.5, 0.3408], ["H", 0.0, 0.8333, 0.3408], ["H", 0.0, 0.3333, 0.3408], ["Si", 0.0022, 0.5042, 0.0007], ["Si", 0.1704, 0.8372, 0.999], ["Si", 0.0056, 0.0035, 0.9995], ["Si", 0.1633, 0.3365, 0.001], ["Si", 0.3327, 0.6656, 0.0017], ["Si", 0.3364, 0.1688, 0.9999], ["Si", 0.4986, 0.4997, 0.9996], ["Si", 0.6605, 0.8287, 0.9999], ["Si", 0.5012, 0.9973, 0.0008], ["Si", 0.6688, 0.3323, 1.0], ["Si", 0.8355, 0.6713, 0.9994], ["Si", 0.8306, 0.1618, 0.9996], ["C", 0.1679, 0.6695, 0.0141], ["C", 0.3351, 0.0019, 0.0135], ["C", 0.1693, 0.1702, 0.0134], ["C", 0.3333, 0.4995, 0.0142], ["C", 0.4988, 0.8316, 0.0147], ["C", 0.5022, 0.3348, 0.0132], ["C", 0.666, 0.6656, 0.0134], ["C", 0.8331, 0.9966, 0.0127], ["C", 0.6672, 0.1657, 0.0138], ["C", 0.8341, 0.5025, 0.0131], ["C", 0.0032, 0.8359, 0.0129], ["C", 0.9957, 0.3329, 0.0138], ["Si", 0.1668, 0.6675, 0.055], ["Si", 0.3334, 0.0002, 0.0547], ["Si", 0.1672, 0.1672, 0.0547], ["Si", 0.3336, 0.4998, 0.0551], ["Si", 0.4998, 0.8329, 0.0553], ["Si", 0.5004, 0.3336, 0.0546], ["Si", 0.6664, 0.6663, 0.0546], ["Si", 0.8331, 0.999, 0.0544], ["Si", 0.6669, 0.1666, 0.0548], ["Si", 0.8333, 0.5004, 0.0546], ["Si", 0.0006, 0.8337, 0.0544], ["Si", 0.9986, 0.333, 0.0548], ["C", 0.1667, 0.5, 0.0685], ["C", 0.3333, 0.8333, 0.0685], ["C", 0.1667, 1.0, 0.0685], ["C", 0.3333, 0.3333, 0.0685], ["C", 0.5, 0.6667, 0.0685], ["C", 0.5, 0.1667, 0.0685], ["C", 0.6667, 0.5, 0.0685], ["C", 0.8333, 0.8333, 0.0685], ["C", 0.6667, 1.0, 0.0685], ["C", 0.8333, 0.3333, 0.0685], ["C", 0.0, 0.6667, 0.0685], ["C", 0.0, 0.1667, 0.0685], ["Si", 0.1667, 0.5, 0.1098], ["Si", 0.3333, 0.8333, 0.1098], ["Si", 0.1667, 1.0, 0.1098], ["Si", 0.3333, 0.3333, 0.1098], ["Si", 0.5, 0.6667, 0.1098], ["Si", 0.5, 0.1667, 0.1098], ["Si", 0.6667, 0.5, 0.1098], ["Si", 0.8333, 0.8333, 0.1098], ["Si", 0.6667, 1.0, 0.1098], ["Si", 0.8333, 0.3333, 0.1098], ["Si", 0.0, 0.6667, 0.1098], ["Si", 0.0, 0.1667, 0.1098], ["C", 0.1667, 0.6667, 0.1235], ["C", 0.3333, 0.0, 0.1235], ["C", 0.1667, 0.1667, 0.1235], ["C", 0.3333, 0.5, 0.1235], ["C", 0.5, 0.8333, 0.1235], ["C", 0.5, 0.3333, 0.1235], ["C", 0.6667, 0.6667, 0.1235], ["C", 0.8333, 0.0, 0.1235], ["C", 0.6667, 0.1667, 0.1235], ["C", 0.8333, 0.5, 0.1235], ["C", 0.0, 0.8333, 0.1235], ["C", 0.0, 0.3333, 0.1235], ["Si", 0.1667, 0.6667, 0.1647], ["Si", 0.3333, 0.0, 0.1647], ["Si", 0.1667, 0.1667, 0.1647], ["Si", 0.3333, 0.5, 0.1647], ["Si", 0.5, 0.8333, 0.1647], ["Si", 0.5, 0.3333, 0.1647], ["Si", 0.6667, 0.6667, 0.1647], ["Si", 0.8333, 0.0, 0.1647], ["Si", 0.6667, 0.1667, 0.1647], ["Si", 0.8333, 0.5, 0.1647], ["Si", 0.0, 0.8333, 0.1647], ["Si", 0.0, 0.3333, 0.1647], ["C", 1.0, 0.5, 0.1783], ["C", 0.1667, 0.8333, 0.1783], ["C", 0.0, 0.0, 0.1783], ["C", 0.1667, 0.3333, 0.1783], ["C", 0.3333, 0.6667, 0.1783], ["C", 0.3333, 0.1667, 0.1783], ["C", 0.5, 0.5, 0.1783], ["C", 0.6667, 0.8333, 0.1783], ["C", 0.5, 1.0, 0.1783], ["C", 0.6667, 0.3333, 0.1783], ["C", 0.8333, 0.6667, 0.1783], ["C", 0.8333, 0.1667, 0.1783], ["Si", 1.0, 0.5, 0.2196], ["Si", 0.1667, 0.8333, 0.2196], ["Si", 0.0, 0.0, 0.2196], ["Si", 0.1667, 0.3333, 0.2196], ["Si", 0.3333, 0.6667, 0.2196], ["Si", 0.3333, 0.1667, 0.2196], ["Si", 0.5, 0.5, 0.2196], ["Si", 0.6667, 0.8333, 0.2196], ["Si", 0.5, 1.0, 0.2196], ["Si", 0.6667, 0.3333, 0.2196], ["Si", 0.8333, 0.6667, 0.2196], ["Si", 0.8333, 0.1667, 0.2196], ["C", 0.1667, 0.6667, 0.2333], ["C", 0.3333, 0.0, 0.2333], ["C", 0.1667, 0.1667, 0.2333], ["C", 0.3333, 0.5, 0.2333], ["C", 0.5, 0.8333, 0.2333], ["C", 0.5, 0.3333, 0.2333], ["C", 0.6667, 0.6667, 0.2333], ["C", 0.8333, 0.0, 0.2333], ["C", 0.6667, 0.1667, 0.2333], ["C", 0.8333, 0.5, 0.2333], ["C", 0.0, 0.8333, 0.2333], ["C", 0.0, 0.3333, 0.2333], ["H", 0.1667, 0.6667, 0.2566], ["H", 0.3333, 0.0, 0.2566], ["H", 0.1667, 0.1667, 0.2566], ["H", 0.3333, 0.5, 0.2566], ["H", 0.5, 0.8333, 0.2566], ["H", 0.5, 0.3333, 0.2566], ["H", 0.6667, 0.6667, 0.2566], ["H", 0.8333, 0.0, 0.2566], ["H", 0.6667, 0.1667, 0.2566], ["H", 0.8333, 0.5, 0.2566], ["H", 0.0, 0.8333, 0.2566], ["H", 0.0, 0.3333, 0.2566], ["La", 0.4248, 0.6169, 0.6681], ["O", 0.3147, 0.9865, 0.8905], ["O", 0.0523, 0.8596, 0.791], ["O", 0.6792, 0.1998, 0.6902], ["Sc", 0.188, 0.6881, 0.941], ["La", 0.5216, 0.9973, 0.7302], ["O", 0.2756, 0.9049, 0.743], ["O", 0.1028, 0.093, 0.7473], ["La", 0.7462, 0.3793, 0.857], ["La", 0.5701, 0.0387, 0.6528], ["O", 0.494, 0.5002, 0.9632], ["La", 0.266, 0.8231, 0.7902], ["La", 0.9463, 0.3288, 0.6692], ["O", 0.5707, 0.3859, 0.8277], ["O", 0.6458, 0.8359, 0.6331], ["O", 0.5044, 0.9873, 0.9655], ["O", 0.0514, 0.5925, 0.9055], ["O", 0.8252, 0.8929, 0.7279], ["La", 0.6869, 0.9613, 0.798], ["O", 0.9527, 0.1044, 0.8066], ["La", 0.3619, 0.2854, 0.7421], ["Sc", 0.9319, 0.1137, 0.7313], ["O", 0.6733, 0.3302, 0.964], ["O", 0.3321, 0.4696, 0.9102], ["La", 0.8342, 0.9392, 0.9337], ["La", 0.4494, 0.9019, 0.8631], ["O", 0.9357, 0.9165, 0.8832], ["Sc", 0.4626, 0.6555, 0.9346], ["O", 0.6687, 0.3098, 0.632], ["O", 0.3256, 0.1835, 0.7938], ["O", 0.4917, 0.818, 0.7657], ["O", 0.9902, 0.9943, 0.6327], ["La", 0.6797, 0.5132, 0.9338], ["O", 0.151, 0.3449, 0.9657], ["O", 0.1115, 0.5821, 0.7746], ["La", 0.8099, 0.6166, 0.7975], ["O", 0.6886, 0.7405, 0.8071], ["Sc", 0.0033, 0.6864, 0.6579], ["La", 0.0107, 0.3599, 0.803], ["La", 0.1863, 0.1317, 0.6647], ["O", 0.3572, 0.5446, 0.7184], ["O", 0.9388, 0.3457, 0.8527], ["La", 0.2194, 0.5335, 0.8741], ["O", 0.0296, 0.8593, 0.6835], ["O", 0.1893, 0.3519, 0.8396], ["O", 0.8324, 0.6105, 0.7484], ["La", 0.8136, 0.8753, 0.6715], ["O", 0.4419, 0.6671, 0.8492], ["O", 0.7086, 0.9733, 0.854], ["O", 0.3587, 0.155, 0.6324], ["O", 0.2192, 0.7534, 0.8444], ["Sc", 0.1935, 0.5009, 0.7444], ["Sc", 0.1105, 0.0697, 0.7902], ["O", 0.0212, 0.0168, 0.9636], ["O", 0.5053, 0.0341, 0.8134], ["La", 0.2125, 0.2477, 0.9327], ["O", 0.6387, 0.6385, 0.69], ["O", 0.8443, 0.6283, 0.8538], ["O", 0.327, 0.6579, 0.9659], ["O", 0.1631, 0.3307, 0.637], ["O", 0.3988, 0.2791, 0.6929], ["La", 0.0735, 0.7953, 0.8771], ["La", 0.6284, 0.425, 0.6698], ["O", 0.5018, 0.4946, 0.6343], ["O", 0.3432, 0.1739, 0.9637], ["O", 0.0142, 0.5194, 0.9647], ["La", 0.6024, 0.684, 0.7396], ["O", 0.5382, 0.8747, 0.688], ["O", 0.7656, 0.1154, 0.7542], ["O", 0.6494, 0.6994, 0.9114], ["La", 0.4606, 0.0964, 0.9321], ["La", 0.8932, 0.3335, 0.9318], ["O", 0.3688, 0.752, 0.9099], ["O", 0.7807, 0.3635, 0.7968], ["O", 0.6743, 0.3016, 0.9048], ["O", 0.8976, 0.5186, 0.6882], ["O", 0.183, 0.841, 0.9631], ["Sc", 0.5401, 0.2285, 0.7966], ["O", 0.0086, 0.3504, 0.7261], ["O", 0.2193, 0.3848, 0.7744], ["O", 0.8094, 0.1485, 0.6333], ["La", 0.0266, 0.8317, 0.7332], ["O", 0.5515, 0.2227, 0.752], ["O", 0.8254, 0.1489, 0.9637], ["La", 0.6919, 0.7426, 0.8609], ["O", 0.5371, 0.4833, 0.7688], ["O", 0.8319, 0.6627, 0.6347], ["La", 0.9659, 0.1336, 0.8606], ["O", 0.6406, 0.814, 0.9642], ["O", 0.9862, 0.1958, 0.9097], ["La", 0.8015, 0.3767, 0.7379], ["O", 0.0062, 0.515, 0.6335], ["O", 0.835, 0.6807, 0.9635], ["O", 0.3364, 0.694, 0.6324], ["O", 0.9687, 0.1266, 0.6882], ["La", 0.4078, 0.4618, 0.8128], ["O", 0.1669, 0.8339, 0.6329]]}, "definitions": "The barrier for holes is the channel's valence edge less the insulator's, and that for electrons is the insulator's conduction edge less the channel's. By our own rule, the glass's valence edge passes over one filled level for every 20 anions, which in oxides usually puts it 0.2 to 0.7 eV under the highest, and with nitrogen can put it further. Its conduction edge passes over up to as many empty levels that are spread over fewer than ten atoms.", "notes_on_the_results": {"known_limit": "Against 12 measured cases on GaN and SiC, ten of this method's conduction edges were within about 0.8 eV, as often high as low. MgO's was about 3 eV too low, and that of an oxide of Al and Ti 1.5 eV too high. So a change in the barrier for electrons between insulators was no better than predicting none. "}, "run_times": ["r²SCAN and HSE06 on the channel's crystal (8 atoms): 8 s on 16 vCPUs (Intel Xeon).", "melt, quench and vibrations of the glass with PET-MAD, 6 runs (100 atoms): 1,864 to 2,225 s each on 4 vCPUs (AMD EPYC).", "r²SCAN relaxation of the glass in the DFT code, 6 runs (100 atoms): 293 to 573 s each on 16 vCPUs (AMD EPYC, Intel Xeon).", "levels of the glass in the DFT code, once with HSE06 and twice with dielectric-dependent PBE0, 6 runs (100 atoms): 297 to 589 s each on 16 vCPUs (AMD EPYC, Intel Xeon).", "melt and quench of the insulator on the channel with PET-MAD, 10 runs (265 atoms): 746 to 1,531 s each on 16 vCPUs (AMD EPYC, Intel Xeon).", "r²SCAN relaxation of the stack in the DFT code, 10 runs (361 atoms): 221 to 709 s each on 16 vCPUs (AMD EPYC, Intel Xeon)."]}